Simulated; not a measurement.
{"formula": "Cs4AuSF", "space_group": "I4mm", "property": "Mössbauer parameters", "of": {"nucleus": "197Au"}, "method": {"name": "r²SCAN+rVV10", "program": "dft", "known_error": "Those of linear gold(I) were 11 to 38% too small, and those of square-planar gold(III) up to 1.9 mm/s off, most of all where the measured one is near zero."}, "notes": ["Spin–orbit coupling is left out, which can move the gradients at and beside Au. In our tests it moved some heavy elements' by next to nothing, and Bi's in Bi₂Se₃ by over half.", "The line was fitted to shifts from −1.47 to +2.45 mm/s, so one outside that range may be further off.", "The remaining notes are on the crystal's structure and ground state.", "In our tests on compounds of Rh, Ir, Pd, Pt or Au with oxygen or a halogen, the gap in r²SCAN+rVV10 was typically 30 to 50% narrower than HSE06's, which may itself be too wide."], "structure": {"cell": {"a": 5.408, "c": 18.303}, "sites": [["Cs", "2a", 0, 0, 0], ["Cs", "2a", 0, 0, 0.3542], ["Cs", "4b", 0, 0.5, 0.1606], ["Au", "2a", 0, 0, 0.807], ["S", "2a", 0, 0, 0.5389], ["F", "2a", 0, 0, 0.1965]], "relaxed_in": "r²SCAN+rVV10", "starting_structure": "a calculated one from the Alexandria database"}, "values": {"sites": {"Au": {"isomer_shift_mm_per_s": null, "quadrupole_splitting_mm_per_s": 0.01, "Vzz_1e21_V_per_m2": 0.052, "asymmetry": 0, "Vzz_axis": "along c (towards a neighbouring Cs)"}}}, "ground_state": {"method": "r²SCAN+rVV10", "program": "dft", "energy_above_hull_meV_per_atom": 50, "magnetic_order": "none"}, "notes_on_the_results": {"notes": ["The parameters are for atoms at rest. Velocities are for the γ ray of 77.3 keV. The splitting has the sign of eQVzz, for the ground level's tabulated quadrupole moment Q of +547 mb (Stone, IAEA, INDC(NDS)-0833, 2021).", "At Au the isomer shift comes out as +8.23 mm/s.", "By Löwdin's projections in the DFT code, Au's d orbitals hold 9.84 electrons, and dxy + dx²−y² − (dxz + dyz)/2 − dz² is +0.01, with z along the axis of Vzz. These counts move charge from anions to cations, so they compare only between sites with like neighbours, and to about 0.03 electron. A positive imbalance makes Vzz more positive, but uneven p orbitals, which aren't counted, often outweigh it.", "The isomer shift is against a source in Pt, from the density at the nucleus by a straight line that is fitted to the measured shifts of 12 sites. It misses those by nearly a fifth of their range, so the shift isn't given as a value."]}, "run_times": {"this_property": ["r²SCAN+rVV10 single point with electric field gradients (7 atoms, 147 k-points): 13 s on 4 vCPUs (Intel Xeon).", "r²SCAN+rVV10 single point (7 atoms, 147 k-points): 25 s on 4 vCPUs (Intel Xeon).", "Together these used 2.5 vCPU-minutes."]}}